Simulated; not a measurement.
{"material": "amorphous Sc₀.₉Sr₀.₁O₁.₄₅ on Si", "family": "amorphous insulators on silicon, germanium and other cubic channels", "design": {"channel": "Si", "host": "Sc", "guest": "Sr", "share": 0.1, "nitrogen": 0}, "what": "one periodic stack of amorphous Sc₀.₉Sr₀.₁O₁.₄₅ and Si(001), with two interfaces", "formula": "Sc44Sr5O87Si88", "method": "A stack is periodic, with two abrupt interfaces on Si(001), and has no native oxide, interlayer, hydrogen or fixed charge. The insulator has just enough extra anions to take the electrons of the faces' cut bonds. The insulator was melted and quenched between the faces by the learned potential PET-MAD, with every mass set to 25 u, under restraints that keep the channel whole, its back bonds free of anions, the anions apart and the film unpolarised. Then r²SCAN relaxed it for up to about eight steps at one k-point, with the channel's inner planes held, and lined up the two sides by the potentials at their atoms. The insulator's edges are medians over 6 cells of the glass alone, which PET-MAD quenched and r²SCAN relaxed. They are from PBE0 with 1/ε∞ of exact exchange, in one snapshot of PET-MAD's zero-point and 300 K vibrations. The channel's edges are HSE06's at r²SCAN's lattice, with the valence edge raised as spin–orbit coupling raises r²SCAN's. The code is our DFT code, but for the channel's lattice and spin–orbit shift and the glass's ε∞, which are VASP's.", "check_against_measurements": {"summary": "This method failed its check, against internal photoemission from one group on 12 channels and photoemission from seven groups on silicon. Between channels, a change in the insulator's conduction edge over the channel's valence edge was 0.68 eV off (root mean square), where 0.5 was allowed and predicting no change gives 0.70. A change of insulator was 0.69 eV off for electrons, against 0.64, and 0.87 for holes, against 0.92. Without silica, both were about twice as far off as predicting no change. Against internal photoemission, the conduction edges of insulators other than silica lay 0.5 eV too low on silicon, on average, and 0.5 eV too high on germanium. Barriers for holes were 0.7 eV too high on average, and Al₂O₃'s and HfO₂'s on silicon 0.9 to 2.3 eV too high. Nine of the alloy channels weren't compared, SiGe among them. The channel's gap, which the barrier for electrons subtracts, is unchecked, as are the density, the permittivity and the bonds.", "properties": {}}, "caveats": ["The potential feels no long-range field, and it sets where the ions near the interface end up, and so the interface's dipole. Melting eight pairs again in r²SCAN moved their mean barriers by up to 0.7 eV, and the standard errors leave that out.", "A stack has a gap if r²SCAN gives it over 0.3 eV at its one k-point. The others are averaged in, and the mean is unsound if they are the majority.", "By our own rule, a cell is partly crystallised if its cations' strongest Bragg peak is over half a perfect crystal's. Glassy ones have 0.15 to 0.4 of it, and some lie between.", "The hybrid's gaps of these glasses can miss those of real films by about 2 eV either way. Silica's is 9.9 eV against a measured 8.9 (Afanas'ev and Stesmans, 2000)."], "against_photoemission": "This very pair wasn't compared. In the check's Sc₂O₃ on Si, the insulator's conduction edge over the channel's valence edge is 0.33 eV below one group's measured value, and the barrier for holes is 0.51 eV above what follows from that group's gap of the insulator. This design may miss by another amount.", "this_stack": {"electron_barrier_ev": 2.064, "hole_barrier_ev": 2.731, "r2scan_gap_at_one_k_point_ev": 1.129}, "mean_of_all_stacks": {"electron_barrier_ev": 1.682, "hole_barrier_ev": 3.112, "percent_with_a_gap": 100.0}, "partly_crystallised": false, "strongest_bragg_peak_of_the_cations": 0.31, "mean_atom_of_the_channel_faces": {"bonds_to_insulator_anions": 2.0, "bonds_to_insulator_cations": 0.0, "bonds_along_the_face": 0.0, "share_with_under_four_bonds": 0.0}, "largest_force_left_ev_angstrom": 0.097, "quench_ps": 14.4, "structure_from_learned_potential": {"lattice_angstrom": [[10.88, 0.0, 0.0], [0.0, 10.88, 0.0], [0.0, 0.0, 31.604]], "sites_fractional": [["Si", 0.0116, 0.0257, 0.4346], ["Si", 0.2301, 0.223, 0.4331], ["Si", 0.0198, 0.5266, 0.4374], ["Si", 0.2239, 0.7382, 0.4339], ["Si", 0.5196, 0.0112, 0.432], ["Si", 0.7302, 0.2236, 0.4266], ["Si", 0.5192, 0.5201, 0.4324], ["Si", 0.739, 0.722, 0.4367], ["Si", 0.1233, 0.3756, 0.3932], ["Si", 0.3725, 0.1175, 0.3895], ["Si", 0.1174, 0.8779, 0.3904], ["Si", 0.3715, 0.6286, 0.3912], ["Si", 0.6231, 0.3761, 0.3885], ["Si", 0.8786, 0.1247, 0.3859], ["Si", 0.6318, 0.8687, 0.3913], ["Si", 0.8774, 0.6217, 0.3901], ["Si", 0.0023, 0.2551, 0.3453], ["Si", 0.2469, 0.9961, 0.3455], ["Si", 0.9967, 0.7514, 0.3458], ["Si", 0.2504, 0.4985, 0.3472], ["Si", 0.496, 0.2492, 0.3458], ["Si", 0.7511, 0.9954, 0.3452], ["Si", 0.5, 0.7501, 0.3465], ["Si", 0.7516, 0.499, 0.3454], ["Si", 0.125, 0.125, 0.3012], ["Si", 0.375, 0.375, 0.3012], ["Si", 0.125, 0.625, 0.3012], ["Si", 0.375, 0.875, 0.3012], ["Si", 0.625, 0.125, 0.3012], ["Si", 0.875, 0.375, 0.3012], ["Si", 0.625, 0.625, 0.3012], ["Si", 0.875, 0.875, 0.3012], ["Si", 0.0, 0.0, 0.2582], ["Si", 0.25, 0.25, 0.2582], ["Si", 0.0, 0.5, 0.2582], ["Si", 0.25, 0.75, 0.2582], ["Si", 0.5, 0.0, 0.2582], ["Si", 0.75, 0.25, 0.2582], ["Si", 0.5, 0.5, 0.2582], ["Si", 0.75, 0.75, 0.2582], ["Si", 0.125, 0.375, 0.2152], ["Si", 0.375, 0.125, 0.2152], ["Si", 0.125, 0.875, 0.2152], ["Si", 0.375, 0.625, 0.2152], ["Si", 0.625, 0.375, 0.2152], ["Si", 0.875, 0.125, 0.2152], ["Si", 0.625, 0.875, 0.2152], ["Si", 0.875, 0.625, 0.2152], ["Si", 0.0, 0.25, 0.1721], ["Si", 0.25, 0.0, 0.1721], ["Si", 0.0, 0.75, 0.1721], ["Si", 0.25, 0.5, 0.1721], ["Si", 0.5, 0.25, 0.1721], ["Si", 0.75, 0.0, 0.1721], ["Si", 0.5, 0.75, 0.1721], ["Si", 0.75, 0.5, 0.1721], ["Si", 0.125, 0.125, 0.1291], ["Si", 0.375, 0.375, 0.1291], ["Si", 0.125, 0.625, 0.1291], ["Si", 0.375, 0.875, 0.1291], ["Si", 0.625, 0.125, 0.1291], ["Si", 0.875, 0.375, 0.1291], ["Si", 0.625, 0.625, 0.1291], ["Si", 0.875, 0.875, 0.1291], ["Si", 0.0013, 0.0041, 0.0869], ["Si", 0.2499, 0.247, 0.087], ["Si", 0.9965, 0.5055, 0.0851], ["Si", 0.2529, 0.7451, 0.0844], ["Si", 0.5054, 0.9996, 0.0867], ["Si", 0.7482, 0.2494, 0.0855], ["Si", 0.4981, 0.5034, 0.0852], ["Si", 0.7514, 0.7491, 0.0849], ["Si", 0.1234, 0.3734, 0.0461], ["Si", 0.3827, 0.1266, 0.045], ["Si", 0.1283, 0.8809, 0.045], ["Si", 0.3787, 0.6219, 0.0378], ["Si", 0.6255, 0.3803, 0.0429], ["Si", 0.8825, 0.1317, 0.0431], ["Si", 0.6327, 0.8809, 0.0426], ["Si", 0.8733, 0.6292, 0.0382], ["Si", 0.9797, 0.2846, 0.9998], ["Si", 0.2772, 0.9849, 0.0033], ["Si", 0.9906, 0.778, 0.0006], ["Si", 0.2636, 0.4627, 0.001], ["Si", 0.4845, 0.27, 0.0018], ["Si", 0.7826, 0.9866, 0.0009], ["Si", 0.4911, 0.779, 0.9994], ["Si", 0.7578, 0.4855, 0.9962], ["Sc", 0.6208, 0.0606, 0.9053], ["Sc", 0.9474, 0.9217, 0.5348], ["O", 0.045, 0.6912, 0.7791], ["O", 0.3151, 0.0334, 0.549], ["O", 0.2246, 0.5488, 0.6144], ["Sr", 0.9466, 0.4789, 0.7588], ["Sc", 0.2432, 0.0918, 0.6864], ["Sc", 0.5785, 0.8121, 0.7845], ["O", 0.102, 0.3435, 0.7954], ["Sc", 0.5674, 0.6416, 0.9053], ["Sc", 0.3463, 0.176, 0.9283], ["O", 0.9604, 0.1692, 0.8406], ["Sc", 0.7402, 0.7783, 0.7029], ["Sc", 0.6107, 0.6096, 0.5211], ["O", 0.7478, 0.4694, 0.5305], ["O", 0.5674, 0.0226, 0.5866], ["O", 0.5243, 0.2536, 0.5425], ["O", 0.9361, 0.985, 0.4763], ["O", 0.6565, 0.9224, 0.7401], ["Sc", 0.1182, 0.8929, 0.9213], ["O", 0.57, 0.6985, 0.6702], ["O", 0.4359, 0.7893, 0.7469], ["Sc", 0.436, 0.146, 0.5888], ["Sc", 0.8798, 0.6239, 0.5319], ["Sc", 0.1037, 0.6947, 0.5902], ["O", 0.7697, 0.3803, 0.8045], ["O", 0.3607, 0.3499, 0.9855], ["O", 0.8866, 0.8828, 0.9858], ["Sc", 0.3799, 0.4722, 0.8604], ["O", 0.6236, 0.1216, 0.4403], ["Sc", 0.0481, 0.8508, 0.7469], ["Sc", 0.9156, 0.4914, 0.6466], ["O", 0.9047, 0.8881, 0.7098], ["Sc", 0.004, 0.2406, 0.6806], ["Sr", 0.309, 0.3476, 0.7589], ["O", 0.5873, 0.2435, 0.6272], ["O", 0.8175, 0.2974, 0.897], ["O", 0.8682, 0.3836, 0.9904], ["O", 0.4751, 0.7252, 0.5335], ["Sc", 0.8905, 0.1431, 0.9207], ["O", 0.3367, 0.523, 0.7081], ["Sc", 0.6808, 0.6329, 0.6227], ["O", 0.5748, 0.4746, 0.8712], ["O", 0.2705, 0.8104, 0.475], ["O", 0.666, 0.1574, 0.7036], ["O", 0.2889, 0.2646, 0.4788], ["Sc", 0.2263, 0.636, 0.9222], ["Sc", 0.4194, 0.1561, 0.8343], ["O", 0.1978, 0.2737, 0.694], ["O", 0.1248, 0.1216, 0.4533], ["Sc", 0.3752, 0.8721, 0.52], ["O", 0.4075, 0.0662, 0.7236], ["Sc", 0.6506, 0.3557, 0.909], ["O", 0.1908, 0.5605, 0.8656], ["Sr", 0.4955, 0.9127, 0.6716], ["O", 0.3784, 0.8779, 0.9925], ["Sc", 0.3258, 0.948, 0.7676], ["O", 0.2656, 0.5048, 0.5351], ["O", 0.0901, 0.073, 0.6443], ["Sc", 0.5713, 0.1015, 0.7551], ["O", 0.742, 0.0632, 0.9581], ["O", 0.7266, 0.9215, 0.6566], ["O", 0.4915, 0.9681, 0.4801], ["O", 0.0312, 0.3327, 0.6236], ["O", 0.0758, 0.0403, 0.5565], ["Sc", 0.1988, 0.9616, 0.6], ["O", 0.9855, 0.5432, 0.5814], ["O", 0.5868, 0.4368, 0.725], ["O", 0.6004, 0.2075, 0.8705], ["O", 0.5587, 0.7541, 0.9551], ["Sc", 0.0747, 0.1596, 0.7897], ["O", 0.235, 0.0445, 0.9579], ["O", 0.0499, 0.5201, 0.6893], ["O", 0.2667, 0.7882, 0.576], ["Sc", 0.2087, 0.4633, 0.6712], ["O", 0.79, 0.2499, 0.4725], ["Sc", 0.7026, 0.083, 0.6237], ["O", 0.7769, 0.0328, 0.8756], ["O", 0.5251, 0.2209, 0.9534], ["O", 0.022, 0.0323, 0.9037], ["Sc", 0.1373, 0.7193, 0.8311], ["O", 0.0631, 0.8372, 0.624], ["Sc", 0.1911, 0.1598, 0.5252], ["Sc", 0.6469, 0.3605, 0.5782], ["Sc", 0.3911, 0.3703, 0.5211], ["Sc", 0.4917, 0.613, 0.7213], ["O", 0.4828, 0.9877, 0.8088], ["Sc", 0.7771, 0.2152, 0.8319], ["Sc", 0.815, 0.0603, 0.7263], ["O", 0.0758, 0.7454, 0.9594], ["O", 0.8249, 0.6606, 0.6608], ["Sc", 0.6772, 0.3343, 0.6811], ["O", 0.3236, 0.287, 0.8788], ["O", 0.7979, 0.2397, 0.5665], ["O", 0.0403, 0.2785, 0.5388], ["O", 0.4873, 0.4735, 0.4798], ["O", 0.9582, 0.4927, 0.4831], ["O", 0.8512, 0.9992, 0.5832], ["O", 0.1852, 0.4972, 0.9598], ["Sc", 0.9624, 0.172, 0.5904], ["O", 0.5456, 0.7667, 0.8568], ["O", 0.0228, 0.2379, 0.9539], ["Sc", 0.9252, 0.9408, 0.6451], ["O", 0.264, 0.1219, 0.8002], ["O", 0.9779, 0.1518, 0.7355], ["O", 0.8694, 0.1301, 0.6531], ["O", 0.6871, 0.5073, 0.9511], ["O", 0.3376, 0.0391, 0.6355], ["O", 0.2777, 0.2732, 0.5676], ["Sc", 0.3963, 0.8712, 0.8617], ["Sc", 0.5989, 0.4233, 0.7887], ["O", 0.4269, 0.4979, 0.802], ["O", 0.4271, 0.0433, 0.8931], ["Sr", 0.0671, 0.3572, 0.8719], ["O", 0.7878, 0.7377, 0.4849], ["O", 0.1926, 0.9422, 0.7232], ["O", 0.5091, 0.2526, 0.7898], ["O", 0.8595, 0.3651, 0.6931], ["O", 0.0302, 0.8129, 0.8709], ["O", 0.7315, 0.6847, 0.5656], ["O", 0.6616, 0.674, 0.7548], ["O", 0.1252, 0.6302, 0.447], ["O", 0.0073, 0.7556, 0.5398], ["O", 0.2719, 0.8106, 0.904], ["Sr", 0.666, 0.0861, 0.5185], ["Sc", 0.9414, 0.9692, 0.8499], ["O", 0.0215, 0.9629, 0.7943], ["Sc", 0.1379, 0.412, 0.573], ["O", 0.6227, 0.6253, 0.4478], ["Sc", 0.3623, 0.6166, 0.5705], ["O", 0.7467, 0.1066, 0.7833], ["O", 0.3986, 0.5832, 0.9123], ["Sc", 0.8742, 0.3448, 0.5153], ["O", 0.7233, 0.4546, 0.6291], ["O", 0.5185, 0.5089, 0.5705], ["O", 0.2741, 0.8333, 0.8169]]}, "structure_after_r2scan": {"lattice_angstrom": [[10.88, 0.0, 0.0], [0.0, 10.88, 0.0], [0.0, 0.0, 31.604]], "sites_fractional": [["Si", 0.0103, 0.0269, 0.4317], ["Si", 0.2289, 0.2243, 0.431], ["Si", 0.0174, 0.5291, 0.4349], ["Si", 0.2226, 0.7392, 0.4322], ["Si", 0.5162, 0.0114, 0.4294], ["Si", 0.7272, 0.2236, 0.4233], ["Si", 0.5171, 0.5205, 0.4298], ["Si", 0.736, 0.723, 0.4343], ["Si", 0.1218, 0.3769, 0.3924], ["Si", 0.37, 0.1185, 0.3879], ["Si", 0.1165, 0.8782, 0.3892], ["Si", 0.3698, 0.6294, 0.3901], ["Si", 0.6211, 0.3772, 0.3868], ["Si", 0.877, 0.1254, 0.3839], ["Si", 0.6297, 0.869, 0.39], ["Si", 0.8752, 0.6231, 0.3885], ["Si", 0.0026, 0.2554, 0.3444], ["Si", 0.2458, 0.9957, 0.3444], ["Si", 0.9967, 0.7513, 0.3448], ["Si", 0.2495, 0.4986, 0.3464], ["Si", 0.4955, 0.2484, 0.3447], ["Si", 0.7499, 0.9948, 0.3442], ["Si", 0.4995, 0.7493, 0.3456], ["Si", 0.751, 0.499, 0.3443], ["Si", 0.125, 0.125, 0.3012], ["Si", 0.375, 0.375, 0.3012], ["Si", 0.125, 0.625, 0.3012], ["Si", 0.375, 0.875, 0.3012], ["Si", 0.625, 0.125, 0.3012], ["Si", 0.875, 0.375, 0.3012], ["Si", 0.625, 0.625, 0.3012], ["Si", 0.875, 0.875, 0.3012], ["Si", 0.0, 0.0, 0.2582], ["Si", 0.25, 0.25, 0.2582], ["Si", 0.0, 0.5, 0.2582], ["Si", 0.25, 0.75, 0.2582], ["Si", 0.5, 0.0, 0.2582], ["Si", 0.75, 0.25, 0.2582], ["Si", 0.5, 0.5, 0.2582], ["Si", 0.75, 0.75, 0.2582], ["Si", 0.125, 0.375, 0.2152], ["Si", 0.375, 0.125, 0.2152], ["Si", 0.125, 0.875, 0.2152], ["Si", 0.375, 0.625, 0.2152], ["Si", 0.625, 0.375, 0.2152], ["Si", 0.875, 0.125, 0.2152], ["Si", 0.625, 0.875, 0.2152], ["Si", 0.875, 0.625, 0.2152], ["Si", 0.0, 0.25, 0.1721], ["Si", 0.25, 0.0, 0.1721], ["Si", 0.0, 0.75, 0.1721], ["Si", 0.25, 0.5, 0.1721], ["Si", 0.5, 0.25, 0.1721], ["Si", 0.75, 0.0, 0.1721], ["Si", 0.5, 0.75, 0.1721], ["Si", 0.75, 0.5, 0.1721], ["Si", 0.125, 0.125, 0.1291], ["Si", 0.375, 0.375, 0.1291], ["Si", 0.125, 0.625, 0.1291], ["Si", 0.375, 0.875, 0.1291], ["Si", 0.625, 0.125, 0.1291], ["Si", 0.875, 0.375, 0.1291], ["Si", 0.625, 0.625, 0.1291], ["Si", 0.875, 0.875, 0.1291], ["Si", 0.0024, 0.0032, 0.0865], ["Si", 0.25, 0.2464, 0.0867], ["Si", 0.9963, 0.5053, 0.0849], ["Si", 0.2533, 0.7448, 0.0841], ["Si", 0.5047, 0.9992, 0.0864], ["Si", 0.7492, 0.2486, 0.0854], ["Si", 0.4983, 0.5024, 0.0847], ["Si", 0.7516, 0.7482, 0.0848], ["Si", 0.1236, 0.3732, 0.0459], ["Si", 0.3792, 0.1231, 0.0437], ["Si", 0.1279, 0.8786, 0.044], ["Si", 0.3782, 0.6213, 0.0368], ["Si", 0.6251, 0.3772, 0.0423], ["Si", 0.8827, 0.1307, 0.0425], ["Si", 0.6302, 0.8777, 0.0425], ["Si", 0.8726, 0.6284, 0.0373], ["Si", 0.9809, 0.285, 0.9993], ["Si", 0.2753, 0.9802, 0.0009], ["Si", 0.9888, 0.7782, 0.9992], ["Si", 0.2632, 0.4616, 0.0002], ["Si", 0.4825, 0.2671, 0.001], ["Si", 0.7799, 0.9839, 0.0018], ["Si", 0.4903, 0.7776, 0.9977], ["Si", 0.7575, 0.4828, 0.9957], ["Sc", 0.614, 0.0628, 0.9064], ["Sc", 0.9455, 0.9216, 0.532], ["O", 0.0422, 0.6897, 0.7791], ["O", 0.3076, 0.0337, 0.5469], ["O", 0.2171, 0.5485, 0.6116], ["Sr", 0.9443, 0.4728, 0.7565], ["Sc", 0.2383, 0.0916, 0.6852], ["Sc", 0.5739, 0.8077, 0.7829], ["O", 0.1038, 0.3443, 0.7935], ["Sc", 0.5672, 0.6407, 0.9037], ["Sc", 0.3412, 0.1729, 0.9282], ["O", 0.9575, 0.1721, 0.8363], ["Sc", 0.7353, 0.7779, 0.7003], ["Sc", 0.6008, 0.6045, 0.5188], ["O", 0.7392, 0.4685, 0.5272], ["O", 0.5575, 0.0161, 0.581], ["O", 0.5191, 0.2507, 0.5407], ["O", 0.9359, 0.9861, 0.4737], ["O", 0.6563, 0.9192, 0.7394], ["Sc", 0.1065, 0.8946, 0.9183], ["O", 0.5645, 0.6974, 0.6677], ["O", 0.4324, 0.7878, 0.7443], ["Sc", 0.4296, 0.1423, 0.5858], ["Sc", 0.8714, 0.6252, 0.5291], ["Sc", 0.0948, 0.6954, 0.588], ["O", 0.764, 0.3767, 0.8029], ["O", 0.3617, 0.3504, 0.9841], ["O", 0.8865, 0.8852, 0.9837], ["Sc", 0.3769, 0.4716, 0.8599], ["O", 0.6202, 0.1221, 0.4368], ["Sc", 0.0415, 0.8459, 0.7461], ["Sc", 0.9095, 0.491, 0.644], ["O", 0.9008, 0.8833, 0.7071], ["Sc", 0.9949, 0.2355, 0.6766], ["Sr", 0.3088, 0.3475, 0.7561], ["O", 0.5885, 0.2318, 0.626], ["O", 0.8106, 0.2899, 0.8984], ["O", 0.8683, 0.3819, 0.9883], ["O", 0.4669, 0.7224, 0.5318], ["Sc", 0.8849, 0.1394, 0.9253], ["O", 0.3334, 0.5198, 0.7044], ["Sc", 0.6757, 0.6311, 0.6209], ["O", 0.57, 0.4712, 0.8712], ["O", 0.2674, 0.8122, 0.4734], ["O", 0.6848, 0.1607, 0.7109], ["O", 0.287, 0.2642, 0.4768], ["Sc", 0.2248, 0.6364, 0.9222], ["Sc", 0.4145, 0.1538, 0.8335], ["O", 0.1909, 0.2729, 0.6918], ["O", 0.1229, 0.1229, 0.4499], ["Sc", 0.3731, 0.8734, 0.5185], ["O", 0.4067, 0.0639, 0.7212], ["Sc", 0.6435, 0.3531, 0.9103], ["O", 0.1872, 0.5588, 0.8655], ["Sr", 0.4903, 0.9108, 0.6695], ["O", 0.3774, 0.8754, 0.988], ["Sc", 0.3233, 0.9468, 0.7656], ["O", 0.258, 0.5055, 0.5322], ["O", 0.0847, 0.0676, 0.6457], ["Sc", 0.571, 0.0981, 0.7546], ["O", 0.7324, 0.0596, 0.9596], ["O", 0.7205, 0.9176, 0.6522], ["O", 0.4883, 0.9684, 0.4775], ["O", 0.0282, 0.3324, 0.6206], ["O", 0.0699, 0.0436, 0.5552], ["Sc", 0.1917, 0.9618, 0.598], ["O", 0.9776, 0.5428, 0.5786], ["O", 0.5817, 0.4325, 0.7229], ["O", 0.5945, 0.2076, 0.8699], ["O", 0.5584, 0.7534, 0.9532], ["Sc", 0.0732, 0.1655, 0.7867], ["O", 0.23, 0.039, 0.9554], ["O", 0.0451, 0.5239, 0.6861], ["O", 0.2583, 0.7891, 0.5744], ["Sc", 0.2016, 0.4611, 0.6684], ["O", 0.7873, 0.2491, 0.4692], ["Sc", 0.6988, 0.0711, 0.617], ["O", 0.7741, 0.0364, 0.8785], ["O", 0.522, 0.2176, 0.952], ["O", 0.0167, 0.04, 0.9011], ["Sc", 0.1329, 0.7184, 0.8319], ["O", 0.0496, 0.8413, 0.6194], ["Sc", 0.1858, 0.162, 0.5228], ["Sc", 0.6423, 0.3568, 0.5759], ["Sc", 0.388, 0.372, 0.5201], ["Sc", 0.4883, 0.61, 0.7186], ["O", 0.475, 0.9832, 0.8074], ["Sc", 0.7718, 0.2187, 0.8347], ["Sc", 0.8253, 0.0467, 0.7408], ["O", 0.0699, 0.7453, 0.9567], ["O", 0.8192, 0.659, 0.6581], ["Sc", 0.6774, 0.3242, 0.6802], ["O", 0.3205, 0.2841, 0.8779], ["O", 0.7908, 0.2422, 0.5611], ["O", 0.0347, 0.2811, 0.5349], ["O", 0.483, 0.4725, 0.4769], ["O", 0.9523, 0.4962, 0.4803], ["O", 0.8385, 0.0008, 0.5757], ["O", 0.186, 0.4939, 0.9583], ["Sc", 0.951, 0.1748, 0.5852], ["O", 0.5395, 0.7634, 0.8538], ["O", 0.0256, 0.2391, 0.9531], ["Sc", 0.9213, 0.9463, 0.6453], ["O", 0.259, 0.1184, 0.7985], ["O", 0.9693, 0.1638, 0.7341], ["O", 0.8637, 0.1354, 0.6435], ["O", 0.6862, 0.505, 0.9504], ["O", 0.3314, 0.0378, 0.6335], ["O", 0.272, 0.274, 0.565], ["Sc", 0.3903, 0.8692, 0.8593], ["Sc", 0.5934, 0.4179, 0.7865], ["O", 0.4238, 0.495, 0.8009], ["O", 0.4229, 0.041, 0.8918], ["Sr", 0.0715, 0.3487, 0.8729], ["O", 0.7866, 0.7415, 0.4822], ["O", 0.1821, 0.9477, 0.7243], ["O", 0.5033, 0.2488, 0.7883], ["O", 0.8574, 0.3658, 0.6894], ["O", 0.0188, 0.8229, 0.8662], ["O", 0.7213, 0.6807, 0.5629], ["O", 0.6563, 0.672, 0.7518], ["O", 0.1236, 0.6312, 0.4449], ["O", 0.0019, 0.7538, 0.537], ["O", 0.256, 0.8085, 0.8982], ["Sr", 0.6633, 0.0848, 0.5148], ["Sc", 0.928, 0.9799, 0.8476], ["O", 0.9728, 0.968, 0.7855], ["Sc", 0.1305, 0.4134, 0.57], ["O", 0.6204, 0.6255, 0.4454], ["Sc", 0.3531, 0.6159, 0.5683], ["O", 0.7335, 0.091, 0.792], ["O", 0.3967, 0.5885, 0.9102], ["Sc", 0.8682, 0.3478, 0.5114], ["O", 0.7154, 0.452, 0.6265], ["O", 0.5056, 0.5, 0.5659], ["O", 0.2639, 0.8349, 0.8138]]}, "definitions": "The barrier for holes is the channel's valence edge less the insulator's, and that for electrons is the insulator's conduction edge less the channel's. By our own rule, the glass's valence edge passes over one filled level for every 20 anions, which in oxides usually puts it 0.2 to 0.7 eV under the highest, and with nitrogen can put it further. Its conduction edge passes over up to as many empty levels that are spread over fewer than ten atoms.", "run_times": ["r²SCAN and HSE06 on the channel's crystal in our DFT code (8 atoms): 26 s on 16 vCPUs (Intel Xeon).", "melt, quench and vibrations of the glass with PET-MAD, 6 runs (103 atoms): 1,212 to 1,484 s each on 4 vCPUs (Intel Xeon).", "r²SCAN relaxation of the glass in our DFT code, 6 runs (103 atoms): 167 to 566 s each on 16 vCPUs (AMD EPYC, Intel Xeon).", "levels of the glass in our DFT code, once with HSE06 and twice with dielectric-dependent PBE0, 6 runs (103 atoms): 235 to 528 s each on 16 vCPUs (AMD EPYC, Intel Xeon).", "melt and quench of the insulator on the channel with PET-MAD, 10 runs (224 atoms): 611 to 2,261 s each on 16 vCPUs (AMD EPYC, Intel Xeon).", "r²SCAN relaxation of the stack in our DFT code, 10 runs (224 atoms): 129 to 383 s each on 16 vCPUs (AMD EPYC, Intel Xeon)."]}